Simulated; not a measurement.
{"formula": "Mn5(AsO4)3Cl", "space_group": "P6_3/m", "property": "magnetic ground state among collinear orders", "method": {"name": "r²SCAN+U (U = 1.7 eV on Mn)", "program": "dft", "known_error": "On oxides and halides with a U in our tests, it told rightly whether a magnet has a net moment or is an antiferromagnet in 158 of 184, missed measured ordered moments by 0.3 μB on average, and gave an order to 10 of 11 that really have none. Its competing phases and elements may have used any of our builds. Put on one zero, their energies agreed within 0.13 meV per atom in nine of ten, but about one magnetic run in fifty ended in another state."}, "notes": ["The moments are spins alone, and a site's is that within a sphere whose radius is about 0.4 of its atom's shortest bond.", "A label such as Mn1 counts that element's sites, in the structure's order.", "In our tests on oxides of divalent Mn or Ni, the gap in r²SCAN with a U was mostly too narrow, by up to 1.8 eV."], "caution": "Some of these results are doubtful; see the notes after them.", "structure": {"cell": {"a": 9.906, "c": 6.234}, "sites": [["Mn", "4f", "1/3", "2/3", 0.0046], ["Mn", "6h", 0.2765, 0.0426, 0.25], ["As", "6h", 0.4074, 0.3843, 0.25], ["O", "6h", 0.1628, 0.6363, 0.25], ["O", "6h", 0.5389, 0.1453, 0.25], ["O", "12i", 0.0786, 0.3398, 0.538], ["Cl", "2a", 0, 0, 0.25]], "relaxed_in": "r²SCAN+U (U = 1.7 eV on Mn)", "starting_structure": "a measured one from the Crystallography Open Database"}, "values": {"magnetic_order": "antiferromagnetic", "kind_of_order_is_decided_in_this_method": true, "net_moment_μB_per_formula_unit": 0.0, "site_moments_μB": {"Mn1": [4.3, -4.3], "Mn2": [4.22, -4.22], "Cl": [0.06, -0.06]}, "list_of_orders": [{"order": "the ground state's order (spins opposed in all of the Mn1–Mn1 pairs at 3.06 Å, all of the Mn2–Mn2 pairs at 4.03 Å, all of the Mn1–Mn1 pairs at 5.72 Å and all of the Mn2–Mn2 pairs at 5.81 Å)", "energy_meV_per_magnetic_atom": -12.8}, {"order": "spins opposed in all of the Mn1–Mn1 pairs at 3.06 Å, all of the Mn2–Mn2 pairs at 4.03 Å, none of the Mn1–Mn1 pairs at 5.72 Å and all of the Mn2–Mn2 pairs at 5.81 Å", "energy_meV_per_magnetic_atom": -12.1}, {"order": "spins opposed in all of the Mn1–Mn1 pairs at 3.06 Å, 2/3 of the Mn2–Mn2 pairs at 4.03 Å, all of the Mn1–Mn1 pairs at 5.72 Å and 1/3 of the Mn2–Mn2 pairs at 5.81 Å", "energy_meV_per_magnetic_atom": -12.0}, {"order": "parallel spins", "energy_meV_per_magnetic_atom": 0}]}, "ground_state": {"method": "r²SCAN+U", "program": "dft", "energy_above_hull_meV_per_atom": 3}, "notes_on_the_results": {"notes": ["By their coarse meshes of k-points, the list's energies can be several meV off.", "Spins are opposed in all of the Mn1–Mn1 pairs at 3.06 Å and in all at 3.17 Å.", "This is the lowest state found from 64 collinear starts. The list's distances and energies, per Mn, are from rougher runs with fewer k-points, on the structure relaxed from parallel spins. With the full k-points, and relaxed only where that promised a gain, this state lies 12.7 meV per Mn below parallel spins. Relaxing this order promised next to no gain, so its structure is the one to which the parallel start relaxed. The list leaves out further states, from −11.8 up."]}}